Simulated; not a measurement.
{"formula": "NbC", "space_group": "Fm-3m", "property": "sound speeds, the Debye temperature, and rough estimates of the thermal conductivity", "method": {"name": "Christoffel's equation for sound, starting from the crystal as relaxed in r²SCAN+rVV10", "program": "dft", "run_in": "r²SCAN+rVV10", "by_quantity": ["Debye temperature, longitudinal speed of sound, transverse speed of sound: r²SCAN+rVV10, from the elastic constants"], "in_general": "The elastic constants, from strained cells in the ground state's own method, give the speeds and the Debye temperature. Cahill's model gives the conductivity of a glass, and Slack's formula a rough one for the crystal, with no scattering calculated and the anharmonicity guessed from Poisson's ratio. In our test on 51 measured crystals, with r²SCAN's elastic constants, Slack's was typically off by a factor of 2.6, either way. The ground state's own program gives the stresses. Our own scripts fit the elastic constants to them, and apply the published formulas."}, "structure": {"cell": {"a": 4.475}, "sites": [["Nb", "4a", 0, 0, 0], ["C", "4b", 0.5, 0.5, 0.5]], "relaxed_in": "r²SCAN+rVV10", "starting_structure": "a measured one from the Crystallography Open Database"}, "values": {"longitudinal_sound_speed_of_a_polycrystal_in_km/s": 8.84, "shear_sound_speed_of_a_polycrystal_in_km/s": 5.29, "Debye_mean_of_the_sound_speeds_in_km/s": 5.83, "highest_sound_speed_in_any_direction_in_km/s": 9.45, "lowest_sound_speed_in_any_direction_in_km/s": 4.85, "acoustic_impedance_of_a_polycrystal_in_MRayl": 68.7, "Debye_temperature_from_the_elastic_constants_in_K": 775, "least_lattice_thermal_conductivity_at_300_K_by_Cahill's_model_in_W/(m_K)": 1.52, "lattice_thermal_conductivity_at_300_K_by_Slack's_formula_in_W/(m_K)": null}, "notes_on_the_results": {"notes": ["Sound, from the elastic constants by the DFT code's r²SCAN+rVV10: in a polycrystal 8.84 km/s lengthwise and 5.29 in shear, from a bulk modulus of 317 GPa, a shear modulus of 218 GPa and a density of 7.78 g/cm³. Its acoustic impedance is 68.7 MRayl.", "The three waves' speeds in km/s are 9.45, 4.85 and 4.85 along a. Over all directions they range from 4.85 to 9.45.", "Debye temperature: 775 K, from a mean speed of 5.83 km/s, which is over the single crystal's directions and weights the slowest waves most.", "Cahill's model gives 1.52 W/(m K) at 300 K for the conductivity that its lattice would have as a glass, which is roughly the least that it could have.", "In r²SCAN+rVV10 it is a metal, whose electrons carry and scatter heat, so Slack's estimate is left out."]}, "run_times": {"this_calculation": ["r²SCAN+rVV10 relaxation in a fixed cell for the elastic constants, 2 runs (2 atoms, 26×26×26 k-mesh, 1 step): 5 to 6 s each on 16 vCPUs (AMD EPYC)."]}}